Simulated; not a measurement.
{"formula": "AsO2", "space_group": "Pnma", "property": "Raman spectrum", "method": {"name": "harmonic modes at Γ, from force constants by displacements in r²SCAN+rVV10, and Born charges and Raman tensors by perturbation theory in r²SCAN, with Placzek's formula for a powder's areas at 532 nm and 300 K, off resonance", "program": "Our DFT code, with our own scripts for the modes, their symmetries and their areas", "known_error": "In our tests on 40 insulators, half of 110 measured Raman lines were met within 1.4%, and nine in ten within 7%; the line of largest area was the one that is measured strongest in 8 of 10 crystals (whose spectra we took from memory), and no efficiency was set against a measured one."}, "notes": ["Strongest means of largest area. Widths aren't calculated, and a narrow line may stand taller.", "Only a few kinds of bond are examined in naming a mode's motion, so it may also stretch others.", "The remaining notes are on the crystal's structure and ground state.", "The gap in r²SCAN+rVV10 is typically 20 to 30% too narrow, by our tests."], "caution": "The crystal's structure or ground state is in some doubt; see the notes after the results.", "values": {"lines_allowed_by_symmetry": 36, "strongest_line_cm-1": 578, "strongest_line_percent_of_area": 29, "strongest_line_efficiency_1e-9_per_cm_per_sr": 270, "total_efficiency_1e-9_per_cm_per_sr": 930, "lines": [{"frequency_cm-1": 48, "symmetry": "B3g", "area_percent_of_strongest": null, "kinetic_energy_and_motion": "As 80%, O 20%"}, {"frequency_cm-1": 67, "symmetry": "B1g", "area_percent_of_strongest": 1, "kinetic_energy_and_motion": "As 71%, O 29%"}, {"frequency_cm-1": 71, "symmetry": "Ag", "area_percent_of_strongest": 5, "kinetic_energy_and_motion": "As 80%, O 20%"}, {"frequency_cm-1": 102, "symmetry": "B2g", "area_percent_of_strongest": "<1", "kinetic_energy_and_motion": "As 72%, O 28%"}, {"frequency_cm-1": 111, "symmetry": "Ag", "area_percent_of_strongest": 10, "kinetic_energy_and_motion": "As 68%, O 32%"}, {"frequency_cm-1": 115, "symmetry": "B1g", "area_percent_of_strongest": 8, "kinetic_energy_and_motion": "O 91%"}, {"frequency_cm-1": 130, "symmetry": "B3g", "area_percent_of_strongest": "<1", "kinetic_energy_and_motion": "O 98%"}, {"frequency_cm-1": 148, "symmetry": "Ag", "area_percent_of_strongest": 19, "kinetic_energy_and_motion": "As 56%, O 44%"}, {"frequency_cm-1": 149, "symmetry": "B2g", "area_percent_of_strongest": 5, "kinetic_energy_and_motion": "As 77%, O 23%"}, {"frequency_cm-1": 182, "symmetry": "B2g", "area_percent_of_strongest": 2, "kinetic_energy_and_motion": "As 50%, O 50%"}, {"frequency_cm-1": 201, "symmetry": "B2g", "area_percent_of_strongest": 11, "kinetic_energy_and_motion": "As 60%, O 40%"}, {"frequency_cm-1": 204, "symmetry": "B3g", "area_percent_of_strongest": 1, "kinetic_energy_and_motion": "O 71%, As 29%"}, {"frequency_cm-1": 208, "symmetry": "B1g", "area_percent_of_strongest": 21, "kinetic_energy_and_motion": "As 54%, O 46%"}, {"frequency_cm-1": 236, "symmetry": "Ag", "area_percent_of_strongest": 9, "kinetic_energy_and_motion": "As 73%, O 27%"}, {"frequency_cm-1": 244, "symmetry": "B3g", "area_percent_of_strongest": 2, "kinetic_energy_and_motion": "O 72%, As 28%"}, {"frequency_cm-1": 269, "symmetry": "B1g", "area_percent_of_strongest": 14, "kinetic_energy_and_motion": "O 91%"}, {"frequency_cm-1": 280, "symmetry": "Ag", "area_percent_of_strongest": 10, "kinetic_energy_and_motion": "O 81%, As 19%"}, {"frequency_cm-1": 306, "symmetry": "B2g", "area_percent_of_strongest": 4, "kinetic_energy_and_motion": "O 71%, As 29%"}, {"frequency_cm-1": 333, "symmetry": "Ag", "area_percent_of_strongest": 6, "kinetic_energy_and_motion": "O 75%, As 25%"}, {"frequency_cm-1": 341, "symmetry": "B1g", "area_percent_of_strongest": 2, "kinetic_energy_and_motion": "O 83%, As 17%"}, {"frequency_cm-1": 354, "symmetry": "B2g", "area_percent_of_strongest": "<1", "kinetic_energy_and_motion": "O 72%, As 28%"}, {"frequency_cm-1": 358, "symmetry": "B3g", "area_percent_of_strongest": "<1", "kinetic_energy_and_motion": "O 81%, As 19%"}, {"frequency_cm-1": 492, "symmetry": "B2g", "area_percent_of_strongest": "<1", "kinetic_energy_and_motion": "O 79%, As 21%; stretches As–O"}, {"frequency_cm-1": 513, "symmetry": "B3g", "area_percent_of_strongest": "<1", "kinetic_energy_and_motion": "O 73%, As 27%; stretches As–O"}, {"frequency_cm-1": 513, "symmetry": "Ag", "area_percent_of_strongest": 50, "kinetic_energy_and_motion": "O 79%, As 21%; stretches As–O"}, {"frequency_cm-1": 526, "symmetry": "B1g", "area_percent_of_strongest": 6, "kinetic_energy_and_motion": "O 72%, As 28%; stretches As–O"}, {"frequency_cm-1": 578, "symmetry": "Ag", "area_percent_of_strongest": 100, "kinetic_energy_and_motion": "O 75%, As 25%; stretches As–O"}, {"frequency_cm-1": 638, "symmetry": "B2g", "area_percent_of_strongest": "<1", "kinetic_energy_and_motion": "O 74%, As 26%; stretches As–O"}, {"frequency_cm-1": 736, "symmetry": "Ag", "area_percent_of_strongest": 7, "kinetic_energy_and_motion": "O 89%; stretches As–O"}, {"frequency_cm-1": 738, "symmetry": "B3g", "area_percent_of_strongest": 4, "kinetic_energy_and_motion": "O 85%; stretches As–O"}, {"frequency_cm-1": 741, "symmetry": "B1g", "area_percent_of_strongest": "<1", "kinetic_energy_and_motion": "O 87%; stretches As–O"}, {"frequency_cm-1": 824, "symmetry": "B2g", "area_percent_of_strongest": "<1", "kinetic_energy_and_motion": "O 91%; stretches As–O"}, {"frequency_cm-1": 895, "symmetry": "Ag", "area_percent_of_strongest": 6, "kinetic_energy_and_motion": "O 97%; stretches As–O"}, {"frequency_cm-1": 900, "symmetry": "B2g", "area_percent_of_strongest": "<1", "kinetic_energy_and_motion": "O 93%; stretches As–O"}, {"frequency_cm-1": 920, "symmetry": "Ag", "area_percent_of_strongest": 35, "kinetic_energy_and_motion": "O 81%, As 19%; stretches As–O"}, {"frequency_cm-1": 927, "symmetry": "B2g", "area_percent_of_strongest": 5, "kinetic_energy_and_motion": "O 79%, As 21%; stretches As–O"}], "optical_modes_by_where_symmetry_allows_them": {"Raman": "11Ag + 7B1g + 11B2g + 7B3g", "infrared": "10B1u + 6B2u + 10B3u", "neither Raman nor infrared": "7Au"}, "mean_electronic_permittivity": 3.51}, "structure": {"cell": {"a": 8.458, "b": 5.242, "c": 7.251}, "sites": [["As", "4c", 0.0722, 0.25, 0.1731], ["As", "4c", 0.2665, 0.25, 0.8044], ["O", "4c", 0.2495, 0.25, 0.0555], ["O", "4c", 0.4069, 0.25, 0.4434], ["O", "8d", 0.0846, 0.5045, 0.321]], "relaxed_in": "r²SCAN+rVV10", "starting_structure": "a measured one from the Crystallography Open Database"}, "ground_state": {"method": "r²SCAN+rVV10", "program": "our DFT code", "energy_above_hull_meV_per_atom": 0, "magnetic_order": "none"}, "notes_on_the_results": {"notes": ["Its lines under 50 cm⁻¹ aren't counted among the strongest, in the shares or in the efficiencies. They lie close to the laser's own line, and their areas go nearly as the inverse square of an unsure frequency. As calculated, and in percent of the strongest line above 50 cm⁻¹, the area is under 1 at 48 cm⁻¹.", "In the vibration at 578 cm⁻¹, with the largest move of an atom taken as 0.1 Å, the first-order changes of length include −0.01 to +0.08 Å for As–O (1.63 to 1.83 Å long, and changing most at 1.80).", "For the three strongest lines above 50 cm⁻¹, the sites with at least 15% of the kinetic energy are: O3 (73%) in the Ag line at 578 cm⁻¹; O1 (74%) in the Ag line at 513 cm⁻¹; O2 (78%) and As1 (19%) in the Ag line at 920 cm⁻¹. An element's sites are numbered in the structure's order.", "A separate calculation of its harmonic spectrum, by frozen waves, found no imaginary mode at its own wavevectors.", "The remaining notes are on the crystal's structure and ground state.", "Only estimates put some other structures of this formula higher, so one may still be lower. They rest partly on a stored DFT result in ABINIT's r²SCAN, shifted by a fit to the scale of our DFT code's r²SCAN+rVV10, and partly on structures that a learned potential relaxed, and DFT didn't."]}, "run_times": {"this_property": ["Our DFT code, r²SCAN+rVV10 finite-difference Γ-point phonons with their ground state (24 atoms, 36 k-points): 98 s on 16 vCPUs (AMD EPYC).", "Our DFT code, r²SCAN DFPT permittivity and Born charges with their ground state (24 atoms, 36 k-points, further k-points of its own for the field's response): 20 s on 16 vCPUs (AMD EPYC).", "Our DFT code, r²SCAN DFPT Raman tensors and χ⁽²⁾ with their ground state (24 atoms, 18 k-points, 96-point k-mesh for the density and further k-points of its own for the field's response): 78 s on 16 vCPUs (AMD EPYC).", "Together these used 52 vCPU-minutes."]}}